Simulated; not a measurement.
{"formula": "Ba2SrF6", "space_group": "Immm", "property": "lattice thermal conductivity", "of": {"temperature_K": 600}, "method": {"name": "the phonons' Boltzmann equation with three-phonon, four-phonon and isotope scattering, and wave-like tunnelling between branches, on forces from r²SCAN", "program": "The DFT code, phono3py 4.13 and FourPhonon 1.3, with our own scripts for the force constants", "known_error": "In our tests near 300 K, some in PBEsol, crystals that were too anharmonic for this method or had imaginary modes came out at 0.3 to 4 times the measured value."}, "notes": ["Ba and Sr are ordered here on sites with like surroundings, over which a real sample may mix them at random. The conductivity is the ordered model's. Scattering by disorder is left out, so the disordered alloy's may be several times lower, above all where it mixes unlike masses.", "Wavevectors q are in the reciprocal axes of the conventional cell.", "The remaining notes are on the crystal's structure and ground state.", "The gap of a halide in r²SCAN is typically 25 to 35% too narrow, by our tests."], "caution": "Some of these results are doubtful; see the notes after them.", "structure": {"cell": {"a": 4.285, "b": 6.078, "c": 12.823}, "sites": [["Ba", "4i", 0, 0, 0.3352], ["Sr", "2a", 0, 0, 0], ["F", "4h", 0, 0.2662, 0.5], ["F", "8l", 0, 0.2416, 0.1601]], "relaxed_in": "r²SCAN", "starting_structure": "a calculated one from the Alexandria database"}, "values": {"conductivity_W_per_m_K": null}, "ground_state": {"method": "r²SCAN", "program": "dft", "energy_above_hull_meV_per_atom": 12, "magnetic_order": "none"}, "notes_on_the_results": {"notes": ["The conductivity isn't settled, since in displacements as large as thermal motion's at 600 K the cubic forces are 32.5% of the harmonic ones, and we trust force constants of the lattice at rest only up to 30%. Its phonons' widths are on average 7.3% of their frequencies. The fitted force constants give no imaginary phonon.", "The solution itself came to 2.38 W/(m K), as a mean over directions. That and the figures below may be far off, and count as no values. In our tests, crystals that were too anharmonic mostly came out at 0.4 to 0.9 times their measured conductivities, but CuI at 4 times. The force constants were fitted to the forces in 132 randomly displaced supercells, with Born charges found by perturbation theory with r²SCAN.", "By direction, the solution came to 2.46 W/(m K) along a, 2.33 along b and 2.35 along c.", "The heat capacity is 2.19 MJ/(m³ K). In displacements as large as classical thermal motion's, the cubic forces are 33% of the harmonic ones. The strongest bonds set that figure, which says little of a loosely held atom. Over all the modes, most of which carry little heat, the phonons' widths are on average 7.3% of their frequencies. Four-phonon collisions make 13% of the scattering of those that carry the heat.", "Half of the heat is carried by phonons below 46 cm⁻¹, and nine tenths below 118, in a spectrum that reaches 356. Half is carried by free paths of over 19 nm, in modes that hold 0.87% of the heat capacity. Half is carried by phonons that are faster than 2.3 km/s, and half by those that live longer than 6.8 ps. These medians follow whichever modes still carry the heat, so more scattering can raise them.", "By frequency, in steps of 20 cm⁻¹ from zero, the shares of the heat are 11, 32, 20, 15, 8, 5, 2, 1, 1 and 1%, with 4% above 200. By branch, counted from the lowest at each wavevector, the first 6 carry 23, 27, 28, 5, 3 and 3%, and the other 21 together 10%.", "These are the 8 modes with the largest shares of the heat on this mesh of 1,170 wavevectors, each with its number of equivalent wavevectors, its frequency, speed and lifetime, and their joint share: branch 3 at q = (0, 1/9, 0), ×2, 28 cm⁻¹, 4.6 km/s, 43 ps, 3.8%; branch 3 at q = (1/13, 0, 1/5), ×4, 36 cm⁻¹, 4.5 km/s, 22 ps, 2.9%; branch 2 at q = (1/13, 0, 0), ×2, 15 cm⁻¹, 2.4 km/s, 90 ps, 2.1%; branch 3 at q = (0, 1/9, 1/5), ×4, 37 cm⁻¹, 4.6 km/s, 15 ps, 2.1%; branch 2 at q = (0, 0, 1/5), ×2, 12 cm⁻¹, 2.4 km/s, 110 ps, 2.0%; branch 3 at q = (0, 0, 1/5), ×2, 24 cm⁻¹, 4.5 km/s, 30 ps, 2.0%; branch 3 at q = (1/13, 1/9, 1/5), ×8, 46 cm⁻¹, 4.4 km/s, 8.7 ps, 2.0%; branch 2 at q = (1/13, 1/9, 1/5), ×8, 24 cm⁻¹, 2.4 km/s, 28 ps, 1.8%. The modes nearest Γ also stand for the longer waves that the mesh misses, so their shares, and those of the lowest frequencies, depend on the mesh.", "It would be 15% higher without four-phonon scattering, the same with one isotope of each element, and the same by relaxation times, which treat every collision as resisting the flow. Tunnelling between modes gives 14% of it, or 0.33 W/(m K), which is left out of the shares of the heat above. Our own correction for the longest sound waves, which phono3py's mesh samples poorly, gives 11% of the conductivity. In grains of 100 nm, whose walls scatter every phonon, it is 1.86 W/(m K), or 78% as much. That includes 0.33 W/(m K) of tunnelling, which was calculated again with the walls' scattering added to the modes' widths. Of the heat in those grains, tunnelling aside, half is carried below 58 cm⁻¹ and nine tenths below 140, and the lowest three branches carry 72%. With tunnelling, the conductivity within such a grain is 1.97 W/(m K) along a, 1.79 along b and 1.82 along c. Tunnelling isn't calculated again for the mean values without four-phonon scattering and with one isotope of each element, but is held at 0.33 W/(m K).", "By the fitted force constants, the lowest optical mode at Γ is 83 cm⁻¹, moving the atoms mostly along a, with 93% of its kinetic energy on Ba; and the lowest mode of the waves that double the cell, at the zone-boundary point q = (0, 0, 1), is 56 cm⁻¹, moving the atoms mostly along a, with 46% of its kinetic energy on Ba, 35% on Sr and 18% on F. A mode can be low because its atoms are heavy, so these shares needn't show which atom is held most loosely.", "At 600 K its phonons are strongly damped. Heat then also shifts their frequencies, which is left out, and can change the value by a third or more.", "A separate calculation of its harmonic spectrum, by frozen waves, found no imaginary mode at its own wavevectors."]}, "run_times": {"this_property": ["Drawing of randomly displaced supercells: 2 s on 4 vCPUs (AMD EPYC).", "r²SCAN single point, 126 runs: from 7 s (36 atoms, 3 k-points) to 25 s (45 atoms, 6 k-points) on 4 vCPUs (AMD EPYC), summing to 31 min.", "r²SCAN single point, 10 runs (45 atoms): from 6 s to 10 s (both of those: 2×2×2 k-mesh) on 16 vCPUs (AMD EPYC), summing to 78 s.", "r²SCAN DFPT permittivity and Born charges with their ground state (9 atoms, 72 k-points, further k-points of its own for the field's response): 10 s on 16 vCPUs (AMD EPYC).", "phono3py and FourPhonon, phonon Boltzmann transport with three-phonon scattering and randomly sampled four-phonon processes, after a fit of force constants to given forces (9 atoms, 1,170 three-phonon q-points): 5.5 min on 16 vCPUs (AMD EPYC).", "Together these used 3.9 vCPU-hours."]}}